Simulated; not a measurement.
{"material": "Tm on GaAs(001)", "family": "semiconductors under one contact", "design": {"semiconductor": "GaAs", "face": "(001)", "contact": "Tm"}, "name": "Tm on GaAs(001)", "semiconductor": "GaAs", "semiconductor_face": "(001)", "contact": "Tm", "contact_structure": "hcp", "contact_space_group": "P6_3/mmc", "spin": "none, so any magnetic order is left out", "terminating_element": null, "segregated_element": null, "method": "Periodic cells of alternating semiconductor and contact, each with two interfaces and its own orientation of the contact, which takes the strain. The learned potential PET-MAD chose each cell's endings and arrangement. Our DFT code then relaxed all but the semiconductor's middle in r²SCAN (PAW, 480 eV). A barrier joins r²SCAN's Fermi level to the bulk's HSE06 band edges through the electrostatic potential in that middle, with spin–orbit coupling in the valence edge. It and the interface energy are means of the cell's two interfaces. The interface energy is against the bulk semiconductor and the strained contact, whose strain energy is the learned potential's, at the chemical potentials given, which are in the middle of any range that is left free, and against the pure element for any added atoms. That with no reservoir has each cell at the potentials that favour it least, of those that the two crystals allow. A relaxation has settled once its forces are under 0.12 eV/Å and the next step promises under 0.03 eV, or once they are under 0.35 eV/Å and two steps have gained under 0.03 eV.", "check_against_measurements": {"summary": "The calculated electron barriers were compared with 84 published values, for cleanly laid metals and a few silicides on 16 semiconductors, and their difference between two semiconductors under one contact was 0.42 eV off (root mean square), or 0.38 eV without two partly finished cases. Diamond, SiC, GaN and ZnO were then set aside, as their barriers had been 0.6 to 1.2 eV off in separate checks of changing the contact, and on the other eleven it was 0.30 eV off, against 0.58 eV for predicting none, with barriers that were 0.16 eV too low on average, and nearly 0.4 eV on ZnS, ZnTe and CdTe. The difference between two contacts on one III–V crystal was worse than predicting none, and so was that between two nitrides or other such compounds on Si or Ge. On Ge, counting a later comparison, six of the seven contacts that were calculated under 0.35 eV measure 0.49 to 0.60. The ordered alloys, InAs, GaSb, AlSb, AlP, BP, BAs, BeTe, CdSe, the polar faces of CdS, compound contacts on any of these but Si and Ge, hole barriers, interface energies and the effect of changing the face are unchecked.", "properties": {"electron barrier": {"bar": "missed, with an error in a change of 0.42 eV, against a bar of 0.40 and 1.50 for predicting no change, once two partly finished cases are counted", "least_change_taken_as_resolved": "0.45 eV"}}, "failed": {"a barrier's change between two contacts on one III–V crystal": "an error in a change of 0.22 eV, against a bar of 0.40 and 0.17 for predicting no change", "a barrier's change between two nitrides or other such compounds on Si or Ge": "an error in a change of 0.36 eV, against a bar of 0.40 and 0.26 for predicting no change"}}, "known_limit": "Where our DFT code holds a lanthanide's 4f shell in the core, it uses pslibrary's PAW files with an added f projector. That projector was set by agreement with VASP, so a repeat in VASP isn't wholly independent.", "notes": ["arsenic's chemical potential is against its layers as r²SCAN relaxed them, which lie much further apart than in grey arsenic", "the 4f electrons of Tm are held in the core, as for a trivalent atom", "every interface is clean and at 0 K; the search lets the outer 3 to 4 Å of each crystal mix, which for a reactive metal can take up most or all of the contact, as that may be only 11 Å thick", "the search is short and can miss the lowest arrangement, and the barriers have no image lowering or band bending", "the k-mesh is shifted to leave out the zone's centre, so states at a band's very edge aren't sampled; a negative barrier means that the Fermi level lies in the band, and its size is rough", "VASP supplied the band edges' small steps from the k-mesh to the true extrema, and the spin–orbit shift", "the learned potential was given Y in place of Tm"], "caution": "Some of these results are doubtful; see the notes after them.", "electron_barrier_eV": 0.06, "hole_barrier_eV": 1.17, "hse06_band_gap_eV": 1.23, "interface_energy_J_per_m2": -3.65, "interface_energy_with_no_reservoir_J_per_m2": -3.36, "values_are": "means over the cells", "cells_without_a_result": 0, "barrier_standard_error_eV": 0.12, "barrier_standard_error_is": "from the difference between a cell's two interfaces", "chemical_potentials_against_the_elements_eV": {"Ga": -0.45, "As": -0.45, "Tm": 0.0}, "cells": [{"contact_face": "(10-10)", "contact_strains_percent": [0.8, -2.3], "area_angstrom2": 96.5, "formula": "As57Ga49Tm46", "electron_barrier_eV": 0.12, "hole_barrier_eV": 1.1, "interface_energy_J_per_m2": -3.71, "rough_electron_barriers_at_the_semiconductors_upper_and_lower_faces_from_the_field_in_its_middle_eV": [0.18, 0.06], "depth_of_the_deepest_atom_whose_bonding_differs_from_the_bulks_angstrom": 4.4, "k_mesh": [4, 4, 1], "largest_force_eV_per_angstrom": 0.101, "relaxation_settled": true, "thickest_mixed_layer_angstrom": 8.2, "contact_atoms": 46, "contact_atoms_over_3.6_angstrom_from_the_semiconductors": 1, "structure_from_the_learned_potential": {"lattice_angstrom": [[4.01, 8.019, 0.0], [-8.019, 8.019, 0.0], [-2.555, 1.161, 38.63]], "species": ["Tm", "As", "As", "As", "Tm", "Tm", "As", "Tm", "As", "As", "Tm", "Tm", "Tm", "As", "Ga", "Tm", "Ga", "Tm", "Ga", "Ga", "Ga", "Tm", "Ga", "Ga", "Tm", "Tm", "Tm", "As", "As", "As", "As", "As", "As", "Ga", "Ga", "Ga", "Ga", "Ga", "Ga", "As", "As", "As", "As", "As", "As", "Ga", "Ga", "Ga", "Ga", "Ga", "Ga", "As", "As", "As", "As", "As", "As", "Ga", "Ga", "Ga", "Ga", "Ga", "Ga", "As", "As", "As", "As", "As", "As", "Ga", "Ga", "Ga", "Ga", "Ga", "Ga", "As", "As", "As", "As", "As", "As", "Ga", "Ga", "Ga", "Ga", "Ga", "Ga", "As", "As", "As", "As", "As", "As", "Ga", "Ga", "Ga", "Ga", "Ga", "Ga", "As", "As", "As", "As", "As", "As", "Tm", "Tm", "Tm", "Ga", "Tm", "Ga", "Ga", "Tm", "Ga", "Tm", "As", "Ga", "Ga", "As", "Tm", "Tm", "Tm", "Tm", "As", "Tm", "As", "Tm", "As", "Tm", "As", "Tm", "Tm", "Tm", "Tm", "Tm", "As", "As", "Tm", "Tm", "Tm", "Tm", "Tm", "Tm", "Tm", "Tm", "Tm", "Tm", "Tm", "Tm", "Tm", "Tm", "Tm"], "cartesian_positions_angstrom": [[-5.08, 6.063, -18.059], [-2.812, 7.426, -16.792], [0.006, 2.666, -16.048], [-3.013, 12.865, -15.989], [1.743, 9.013, -14.71], [-4.859, 5.967, -14.43], [0.13, 11.275, -14.318], [-2.022, 8.079, -14.046], [-5.119, 8.923, -14.102], [0.308, 6.348, -13.832], [0.954, 3.068, -13.387], [-3.267, 11.228, -13.303], [-4.776, 14.319, -12.815], [-0.918, 1.202, -12.139], [-3.347, 6.557, -11.937], [-2.487, 3.772, -11.886], [-2.028, 13.451, -11.73], [-5.745, 8.321, -11.496], [0.724, 5.327, -11.278], [-5.368, 11.497, -11.059], [-2.708, 8.969, -11.132], [0.575, 8.306, -10.868], [-1.197, 11.103, -10.834], [-1.455, 6.059, -10.194], [0.017, 2.184, -9.579], [-4.034, 13.955, -9.392], [-4.284, 5.912, -9.218], [-2.092, 3.948, -8.754], [-1.985, 8.063, -8.777], [2.024, 4.062, -8.615], [2.153, 8.085, -8.557], [-6.123, 8.102, -8.611], [-2.08, 11.853, -8.499], [0.06, 8.056, -7.228], [-0.086, 4.168, -7.183], [-4.074, 11.867, -7.074], [-4.033, 8.09, -7.151], [-0.077, 11.895, -7.042], [4.012, 8.065, -6.956], [-0.003, 2.114, -5.685], [-0.013, 6.088, -5.726], [0.009, 9.952, -5.663], [-4.006, 6.007, -5.74], [-4.008, 9.962, -5.632], [-4.007, 13.973, -5.687], [-6.015, 6.015, -4.253], [-6.015, 10.024, -4.253], [2.005, 6.015, -4.253], [-2.005, 2.005, -4.253], [-2.005, 6.015, -4.253], [-2.005, 10.024, -4.253], [-6.015, 8.019, -2.835], [2.005, 4.01, -2.835], [2.005, 8.019, -2.835], [-2.005, 4.01, -2.835], [-2.005, 8.019, -2.835], [-2.005, 12.029, -2.835], [-4.01, 4.01, -1.418], [-4.01, 8.019, -1.418], [-4.01, 12.029, -1.418], [0.0, 0.0, -1.418], [0.0, 4.01, -1.418], [0.0, 8.019, -1.418], [-4.01, 6.015, 0.0], [-4.01, 10.024, 0.0], [-4.01, 14.034, 0.0], [0.0, 2.005, 0.0], [0.0, 6.015, 0.0], [0.0, 10.024, 0.0], [-2.005, 2.005, 1.418], [-2.005, 6.015, 1.418], [-2.005, 10.024, 1.418], [-6.015, 6.015, 1.418], [-6.015, 10.024, 1.418], [2.005, 6.015, 1.418], [-2.005, 4.01, 2.835], [-2.005, 8.019, 2.835], [-2.005, 12.029, 2.835], [-6.015, 8.019, 2.835], [2.005, 4.01, 2.835], [2.005, 8.019, 2.835], [0.0, 0.0, 4.253], [0.0, 4.01, 4.253], [0.0, 8.019, 4.253], [-4.01, 4.01, 4.253], [-4.01, 8.019, 4.253], [-4.01, 12.029, 4.253], [-0.131, 2.005, 5.635], [0.121, 6.03, 5.756], [0.029, 10.048, 5.694], [-3.9, 5.995, 5.771], [-3.976, 10.014, 5.653], [-4.077, 14.034, 5.65], [-2.079, 13.954, 6.956], [-1.945, 9.909, 7.084], [-6.106, 9.924, 6.857], [-2.046, 2.124, 7.216], [2.112, 6.215, 7.332], [-1.764, 6.01, 7.279], [-2.047, 11.934, 8.689], [-6.334, 11.85, 8.361], [1.985, 8.281, 8.755], [-6.1, 7.934, 8.431], [-1.936, 8.105, 8.815], [-1.993, 3.935, 8.972], [-4.052, 5.978, 9.186], [0.02, 9.784, 10.304], [-4.133, 9.901, 9.143], [-4.263, 13.203, 9.163], [0.099, 1.921, 10.006], [-6.272, 7.404, 10.906], [-5.899, 11.997, 10.83], [2.479, 6.916, 11.237], [-0.701, 11.193, 13.315], [-1.798, 4.674, 11.899], [-0.32, 7.128, 11.5], [-4.471, 5.952, 12.152], [-5.188, 9.8, 11.913], [-1.239, 1.691, 12.554], [-2.862, 12.313, 11.582], [-2.745, 8.368, 12.286], [1.211, 3.609, 13.466], [-6.988, 7.995, 13.587], [-2.139, 8.655, 14.997], [0.502, 7.669, 14.119], [3.038, 5.893, 14.088], [-4.046, 5.551, 15.004], [-0.908, 5.234, 14.664], [-3.224, 11.824, 14.977], [0.734, 1.871, 16.134], [-4.577, 8.911, 16.235], [1.422, 4.731, 16.548], [-0.814, 10.199, 16.995], [-3.967, 15.158, 16.9], [-1.836, 2.655, 15.18], [1.271, 8.192, 16.81], [1.078, 12.208, 17.647], [-5.932, 9.874, 19.061], [0.449, 7.958, 19.578], [-3.443, 12.02, 18.507], [2.813, 10.054, 18.647], [-1.516, 6.697, 17.093], [-2.787, 8.59, 20.312], [1.745, 5.18, 19.886], [-0.405, 11.177, 20.407], [-4.805, 6.221, 18.605], [-1.656, 5.109, 20.119], [-3.78, 11.75, 21.96], [2.11, 9.065, 22.55], [-0.27, 14.042, 22.808], [0.772, 2.976, 22.026], [-0.423, 6.63, 22.739]]}, "structure_relaxed_in_r2scan": {"lattice_angstrom": [[4.01, 8.019, 0.0], [-8.019, 8.019, 0.0], [-2.617, 1.004, 37.638]], "species": ["Tm", "As", "As", "As", "Tm", "Tm", "As", "Tm", "As", "As", "Tm", "Tm", "Tm", "As", "Ga", "Tm", "Ga", "Tm", "Ga", "Ga", "Ga", "Tm", "Ga", "Ga", "Tm", "Tm", "Tm", "As", "As", "As", "As", "As", "As", "Ga", "Ga", "Ga", "Ga", "Ga", "Ga", "As", "As", "As", "As", "As", "As", "Ga", "Ga", "Ga", "Ga", "Ga", "Ga", "As", "As", "As", "As", "As", "As", "Ga", "Ga", "Ga", "Ga", "Ga", "Ga", "As", "As", "As", "As", "As", "As", "Ga", "Ga", "Ga", "Ga", "Ga", "Ga", "As", "As", "As", "As", "As", "As", "Ga", "Ga", "Ga", "Ga", "Ga", "Ga", "As", "As", "As", "As", "As", "As", "Ga", "Ga", "Ga", "Ga", "Ga", "Ga", "As", "As", "As", "As", "As", "As", "Tm", "Tm", "Tm", "Ga", "Tm", "Ga", "Ga", "Tm", "Ga", "Tm", "As", "Ga", "Ga", "As", "Tm", "Tm", "Tm", "Tm", "As", "Tm", "As", "Tm", "As", "Tm", "As", "Tm", "Tm", "Tm", "Tm", "Tm", "As", "As", "Tm", "Tm", "Tm", "Tm", "Tm", "Tm", "Tm", "Tm", "Tm", "Tm", "Tm", "Tm", "Tm", "Tm", "Tm"], "cartesian_positions_angstrom": [[-4.273, 5.391, -17.387], [-2.923, 7.705, -16.273], [0.193, 2.759, -15.982], [-2.915, 12.75, -15.552], [1.788, 9.141, -14.479], [-4.813, 5.952, -14.153], [0.805, 11.772, -15.058], [-2.186, 8.174, -13.579], [-5.118, 9.014, -14.006], [0.404, 6.718, -13.544], [1.001, 3.088, -13.295], [-3.543, 11.314, -13.02], [-4.67, 14.471, -12.55], [-0.814, 1.308, -12.026], [-3.506, 6.498, -11.684], [-2.286, 3.911, -11.984], [-1.991, 13.529, -11.59], [-5.708, 8.396, -11.4], [0.54, 5.325, -11.312], [-5.478, 11.646, -10.889], [-2.688, 9.059, -10.873], [0.607, 8.32, -10.992], [-0.751, 10.509, -12.696], [-1.516, 6.115, -10.09], [0.012, 2.15, -9.465], [-3.989, 13.932, -9.313], [-4.29, 5.994, -8.997], [-2.085, 3.96, -8.727], [-1.972, 8.096, -8.645], [2.022, 4.058, -8.486], [2.143, 8.059, -8.6], [-6.146, 8.103, -8.571], [-2.051, 11.83, -8.645], [0.099, 8.046, -7.215], [-0.096, 4.172, -7.148], [-3.953, 11.901, -7.085], [-4.023, 8.121, -7.068], [-0.109, 11.864, -7.072], [3.984, 8.063, -6.949], [-0.008, 2.111, -5.671], [-0.014, 6.093, -5.692], [0.007, 9.948, -5.652], [-4.013, 5.983, -5.708], [-4.004, 10.016, -5.605], [-4.014, 13.989, -5.668], [-6.015, 6.015, -4.253], [-6.015, 10.024, -4.253], [2.005, 6.015, -4.253], [-2.005, 2.005, -4.253], [-2.005, 6.015, -4.253], [-2.005, 10.024, -4.253], [-6.015, 8.019, -2.835], [2.005, 4.01, -2.835], [2.005, 8.019, -2.835], [-2.005, 4.01, -2.835], [-2.005, 8.019, -2.835], [-2.005, 12.029, -2.835], [-4.01, 4.01, -1.418], [-4.01, 8.019, -1.418], [-4.01, 12.029, -1.418], [0.0, 0.0, -1.418], [0.0, 4.01, -1.418], [0.0, 8.019, -1.418], [-4.01, 6.015, 0.0], [-4.01, 10.024, 0.0], [-4.01, 14.034, 0.0], [0.0, 2.005, 0.0], [0.0, 6.015, 0.0], [0.0, 10.024, 0.0], [-2.005, 2.005, 1.418], [-2.005, 6.015, 1.418], [-2.005, 10.024, 1.418], [-6.015, 6.015, 1.418], [-6.015, 10.024, 1.418], [2.005, 6.015, 1.418], [-2.005, 4.01, 2.835], [-2.005, 8.019, 2.835], [-2.005, 12.029, 2.835], [-6.015, 8.019, 2.835], [2.005, 4.01, 2.835], [2.005, 8.019, 2.835], [0.0, 0.0, 4.253], [0.0, 4.01, 4.253], [0.0, 8.019, 4.253], [-4.01, 4.01, 4.253], [-4.01, 8.019, 4.253], [-4.01, 12.029, 4.253], [-0.052, 2.0, 5.604], [0.172, 6.026, 5.752], [0.034, 10.038, 5.684], [-3.897, 6.009, 5.72], [-3.935, 10.018, 5.631], [-4.068, 14.04, 5.654], [-2.054, 13.994, 6.94], [-1.946, 9.932, 7.106], [-6.027, 9.824, 6.851], [-1.984, 2.109, 7.143], [2.164, 6.155, 7.397], [-1.725, 6.051, 7.261], [-2.029, 11.924, 8.671], [-6.332, 11.757, 8.375], [1.946, 8.285, 8.697], [-6.133, 7.958, 8.476], [-1.935, 8.177, 8.849], [-2.021, 3.836, 8.891], [-3.991, 5.979, 8.982], [0.11, 9.868, 10.353], [-4.178, 9.872, 9.261], [-4.23, 13.082, 9.201], [0.094, 1.778, 9.87], [-5.91, 7.305, 11.09], [-5.899, 11.856, 10.866], [2.526, 6.829, 11.096], [-0.878, 10.712, 13.441], [-1.4, 4.723, 11.553], [-0.137, 7.161, 11.362], [-4.074, 5.616, 11.732], [-5.082, 9.701, 12.101], [-1.282, 1.676, 12.328], [-2.611, 12.208, 11.538], [-2.628, 8.213, 11.868], [1.281, 3.526, 13.525], [-7.276, 8.015, 13.525], [-2.27, 8.554, 14.607], [0.446, 7.697, 13.981], [2.842, 5.975, 13.921], [-4.062, 5.527, 14.5], [-0.925, 5.148, 14.382], [-3.303, 12.17, 14.932], [0.467, 1.762, 15.964], [-4.726, 9.062, 15.799], [1.061, 4.595, 16.544], [-0.99, 10.202, 16.606], [-4.278, 15.094, 16.696], [-1.952, 2.658, 14.883], [0.925, 7.833, 16.872], [0.97, 12.142, 17.209], [-6.552, 9.54, 18.728], [-0.494, 8.378, 19.552], [-3.858, 11.786, 18.2], [2.24, 9.872, 18.414], [-1.722, 6.698, 16.619], [-3.561, 8.438, 19.216], [1.814, 6.167, 19.346], [-0.799, 11.634, 19.9], [-5.163, 5.95, 17.513], [-1.686, 5.308, 19.46], [-3.97, 11.299, 21.566], [2.211, 8.95, 21.749], [0.309, 14.453, 22.06], [0.632, 3.456, 21.302], [-0.236, 6.622, 22.182]]}}, {"contact_face": "(10-10)", "contact_strains_percent": [6.2, 3.0], "area_angstrom2": 64.3, "formula": "As38Ga33Tm29", "electron_barrier_eV": -0.0, "hole_barrier_eV": 1.23, "interface_energy_J_per_m2": -3.6, "rough_electron_barriers_at_the_semiconductors_upper_and_lower_faces_from_the_field_in_its_middle_eV": [-0.24, 0.23], "depth_of_the_deepest_atom_whose_bonding_differs_from_the_bulks_angstrom": 4.4, "k_mesh": [6, 2, 1], "largest_force_eV_per_angstrom": 0.087, "relaxation_settled": true, "thickest_mixed_layer_angstrom": 7.9, "contact_atoms": 29, "contact_atoms_over_3.6_angstrom_from_the_semiconductors": 1, "structure_from_the_learned_potential": {"lattice_angstrom": [[4.01, 4.01, 0.0], [-8.019, 8.019, 0.0], [-1.264, 0.808, 37.765]], "species": ["As", "Ga", "Tm", "As", "Tm", "As", "Ga", "Tm", "Ga", "As", "Tm", "As", "Ga", "Ga", "Tm", "Tm", "Tm", "As", "Tm", "As", "As", "As", "Ga", "Ga", "Ga", "Ga", "As", "As", "As", "As", "Ga", "Ga", "Ga", "Ga", "As", "As", "As", "As", "Ga", "Ga", "Ga", "Ga", "As", "As", "As", "As", "Ga", "Ga", "Ga", "Ga", "As", "As", "As", "As", "Ga", "Ga", "Ga", "Ga", "As", "As", "As", "As", "Ga", "Ga", "Ga", "Ga", "As", "As", "As", "As", "Tm", "Tm", "Ga", "Ga", "Ga", "Tm", "Tm", "Tm", "Tm", "As", "As", "As", "As", "Ga", "Tm", "Tm", "Tm", "Tm", "Tm", "Tm", "Tm", "Tm", "Tm", "As", "Tm", "Tm", "Tm", "Tm", "Tm", "Tm"], "cartesian_positions_angstrom": [[-5.274, 5.59, -16.233], [-0.688, 1.02, -15.851], [-3.659, 3.884, -14.672], [-1.382, 5.567, -14.496], [-6.571, 6.934, -13.948], [-4.259, 8.654, -13.72], [2.2, 3.97, -13.573], [-0.562, 2.754, -13.192], [0.519, 5.527, -12.589], [-4.801, 5.364, -12.457], [-2.401, 6.951, -12.164], [0.134, 0.289, -11.763], [-3.375, 3.653, -11.465], [-1.134, 4.279, -10.875], [-5.097, 9.696, -11.09], [-0.305, 1.867, -9.377], [-4.753, 5.635, -9.618], [-3.024, 7.959, -9.536], [-0.132, 6.213, -8.95], [-6.255, 7.938, -8.723], [1.794, 3.881, -8.72], [-1.959, 4.083, -8.389], [-4.253, 8.085, -7.302], [-4.181, 11.84, -7.178], [0.047, 3.938, -6.897], [-0.265, 8.224, -7.033], [-0.023, 1.868, -5.676], [0.021, 6.071, -5.661], [-4.003, 6.169, -5.677], [-4.025, 9.945, -5.719], [-6.015, 6.015, -4.253], [2.005, 2.005, -4.253], [2.005, 6.015, -4.253], [-2.005, 6.015, -4.253], [-6.015, 8.019, -2.835], [2.005, 4.01, -2.835], [-2.005, 4.01, -2.835], [-2.005, 8.019, -2.835], [-4.01, 4.01, -1.418], [-4.01, 8.019, -1.418], [4.01, 4.01, -1.418], [0.0, 4.01, -1.418], [-4.01, 6.015, 0.0], [-4.01, 10.024, 0.0], [0.0, 2.005, 0.0], [0.0, 6.015, 0.0], [2.005, 6.015, 1.418], [-2.005, 6.015, 1.418], [-6.015, 6.015, 1.418], [2.005, 2.005, 1.418], [-2.005, 4.01, 2.835], [-2.005, 8.019, 2.835], [-6.015, 8.019, 2.835], [2.005, 4.01, 2.835], [4.01, 4.01, 4.253], [0.0, 4.01, 4.253], [0.0, 8.019, 4.253], [-4.01, 8.019, 4.253], [0.031, 2.013, 5.676], [0.078, 6.034, 5.69], [-4.04, 5.991, 5.728], [-4.072, 10.009, 5.663], [-1.93, 5.995, 7.046], [1.99, 1.997, 7.128], [-1.884, 2.026, 7.141], [-2.162, 9.967, 7.102], [-5.984, 8.004, 8.535], [1.807, 4.007, 8.584], [-1.908, 4.014, 8.796], [-2.027, 7.955, 8.744], [0.058, 6.055, 9.538], [-3.993, 5.932, 9.141], [-8.152, 8.247, 9.7], [0.544, 2.477, 11.196], [-4.472, 10.073, 11.359], [-1.855, 4.159, 12.032], [2.368, 4.631, 12.189], [-2.275, 8.116, 12.02], [-6.082, 7.729, 11.41], [-4.08, 5.914, 11.902], [-0.017, 6.268, 12.43], [-1.145, 2.383, 14.352], [-3.558, 11.072, 13.8], [-1.98, 6.438, 14.649], [-4.775, 6.864, 14.522], [-0.636, 0.474, 16.308], [-3.422, 3.889, 15.376], [0.169, 4.652, 15.147], [-6.178, 9.831, 14.124], [-2.784, 8.964, 15.748], [-5.276, 8.814, 17.958], [0.462, 3.427, 18.446], [-2.047, 6.064, 17.692], [-7.168, 6.716, 17.842], [-8.274, 8.156, 20.009], [-2.759, 2.66, 18.945], [-5.309, 5.187, 19.258], [-7.032, 10.867, 22.036], [-1.323, 5.219, 21.084], [-4.353, 8.223, 21.727]]}, "structure_relaxed_in_r2scan": {"lattice_angstrom": [[4.01, 4.01, 0.0], [-8.019, 8.019, 0.0], [-1.106, 0.812, 36.809]], "species": ["As", "Ga", "Tm", "As", "Tm", "As", "Ga", "Tm", "Ga", "As", "Tm", "As", "Ga", "Ga", "Tm", "Tm", "Tm", "As", "Tm", "As", "As", "As", "Ga", "Ga", "Ga", "Ga", "As", "As", "As", "As", "Ga", "Ga", "Ga", "Ga", "As", "As", "As", "As", "Ga", "Ga", "Ga", "Ga", "As", "As", "As", "As", "Ga", "Ga", "Ga", "Ga", "As", "As", "As", "As", "Ga", "Ga", "Ga", "Ga", "As", "As", "As", "As", "Ga", "Ga", "Ga", "Ga", "As", "As", "As", "As", "Tm", "Tm", "Ga", "Ga", "Ga", "Tm", "Tm", "Tm", "Tm", "As", "As", "As", "As", "Ga", "Tm", "Tm", "Tm", "Tm", "Tm", "Tm", "Tm", "Tm", "Tm", "As", "Tm", "Tm", "Tm", "Tm", "Tm", "Tm"], "cartesian_positions_angstrom": [[-5.279, 5.74, -15.995], [-0.551, 0.824, -15.422], [-3.702, 4.057, -14.486], [-1.524, 5.831, -14.37], [-6.571, 6.944, -13.723], [-4.299, 8.701, -13.549], [2.052, 3.77, -13.212], [-0.664, 2.611, -12.98], [0.35, 5.557, -12.622], [-4.866, 5.411, -12.26], [-2.466, 7.011, -12.006], [0.044, 0.227, -11.58], [-3.455, 3.633, -11.385], [-1.237, 4.326, -10.829], [-5.213, 9.664, -10.997], [-0.354, 1.935, -9.338], [-4.82, 5.645, -9.504], [-3.048, 7.946, -9.451], [-0.246, 6.219, -8.986], [-6.284, 7.974, -8.684], [1.75, 3.931, -8.736], [-2.0, 4.056, -8.32], [-4.294, 8.091, -7.272], [-4.233, 11.867, -7.183], [0.017, 3.956, -6.908], [-0.26, 8.188, -7.002], [-0.015, 1.882, -5.667], [0.013, 6.068, -5.652], [-4.01, 6.158, -5.654], [-4.027, 9.971, -5.704], [-6.015, 6.015, -4.253], [2.005, 2.005, -4.253], [2.005, 6.015, -4.253], [-2.005, 6.015, -4.253], [-6.015, 8.019, -2.835], [2.005, 4.01, -2.835], [-2.005, 4.01, -2.835], [-2.005, 8.019, -2.835], [-4.01, 4.01, -1.418], [-4.01, 8.019, -1.418], [4.01, 4.01, -1.418], [0.0, 4.01, -1.418], [-4.01, 6.015, 0.0], [-4.01, 10.024, 0.0], [0.0, 2.005, 0.0], [0.0, 6.015, 0.0], [2.005, 6.015, 1.418], [-2.005, 6.015, 1.418], [-6.015, 6.015, 1.418], [2.005, 2.005, 1.418], [-2.005, 4.01, 2.835], [-2.005, 8.019, 2.835], [-6.015, 8.019, 2.835], [2.005, 4.01, 2.835], [4.01, 4.01, 4.253], [0.0, 4.01, 4.253], [0.0, 8.019, 4.253], [-4.01, 8.019, 4.253], [0.058, 2.009, 5.659], [0.072, 6.026, 5.69], [-4.079, 6.01, 5.685], [-4.073, 10.019, 5.662], [-2.0, 5.986, 6.974], [2.002, 2.003, 7.165], [-1.846, 2.024, 7.12], [-2.166, 9.939, 7.117], [-5.933, 7.978, 8.524], [1.89, 4.009, 8.606], [-1.92, 4.014, 8.72], [-2.044, 7.976, 8.785], [0.017, 6.031, 9.218], [-4.002, 5.961, 9.13], [-8.037, 8.119, 9.741], [0.372, 2.559, 11.181], [-4.1, 10.124, 11.751], [-2.034, 4.14, 11.709], [2.31, 4.672, 11.888], [-2.037, 8.026, 11.849], [-5.896, 7.999, 11.464], [-4.054, 6.034, 11.889], [-0.072, 6.135, 11.913], [-1.361, 2.735, 14.022], [-3.67, 11.756, 13.654], [-1.89, 7.062, 14.832], [-4.761, 6.942, 14.633], [-0.795, 0.907, 16.056], [-3.189, 4.093, 15.759], [0.086, 5.071, 14.611], [-6.324, 10.215, 14.047], [-3.205, 9.455, 15.029], [-5.242, 9.548, 17.5], [0.543, 3.946, 17.95], [-1.729, 6.44, 17.629], [-6.773, 7.206, 17.064], [-8.051, 8.316, 19.339], [-2.44, 3.1, 18.911], [-5.085, 5.607, 18.493], [-6.852, 10.837, 21.255], [-0.694, 5.485, 20.885], [-4.245, 8.42, 20.9]]}}], "notes_on_the_results": {"notes": ["in cells 1 and 2 the two interfaces together are rich in the semiconductor's anions, as the search could choose among a face's endings and add atoms; a real contact with fewer to draw on could have another barrier", "at electron barriers under 0.23 eV the Fermi level is inside r²SCAN's own conduction band, whose electrons may hold the barrier up", "in all of its cells the two crystals have mixed, so the interface isn't abrupt: the barrier there is that of the mixed layer found, and not of the contact's own crystal and face, and the interface energy includes the heat of that reaction, as far as this thin cell and short search let it go", "the search could add or remove atoms at the chemical potentials given, as if from a reservoir, and the interface energy includes what that gained; had the two crystals been their only source, with pure elements left over, the same cells would give −3.36 J/m², or less if those elements reacted in turn", "in cell 1 the thin contact has sheared, changed its structure or lost its order, as most atoms in its middle have left its crystal's sites, and the interface energy includes what that gained", "the learned potential has this contact's own cell up to 4% from r²SCAN's, so its choice of cells, and the strain energy that the interface energy rests on, are less sure", "the calculated gap is 0.2 to 0.4 eV narrower than the measured one"]}, "run_times": ["structure search with the learned potential PET-MAD, 3 runs (100 to 152 atoms): 437 to 492 s each on 16 vCPUs (AMD EPYC).", "r²SCAN relaxation in our DFT code, 2 runs (100 to 152 atoms): 555 to 1,201 s each on 16 vCPUs (AMD EPYC).", "r²SCAN single point in our DFT code (152 atoms): 1,848 s on 60 vCPUs (AMD EPYC).", "r²SCAN single point in our DFT code (100 atoms): 179 s on 16 vCPUs (AMD EPYC)."]}